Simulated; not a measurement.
{"formula": "Ca2TiSiO6", "space_group": "Fm-3m", "property": "lattice thermal conductivity", "of": {"temperature_K": 300}, "method": {"name": "harmonic phonons by finite displacements in r²SCAN", "program": "Our DFT code for the forces and phonopy 4.13 for the interpolation, with our own scripts for the force constants and sums", "known_error": "In our tests of r²SCAN, 11 of 136 crystals with a measured structure had an imaginary mode, and in 7 crystals whose lowest mode was at 20i to 73i cm⁻¹, VASP's lay within 9 cm⁻¹ of it."}, "notes": ["The remaining notes are on the crystal's structure and ground state.", "The measured crystal that matches it was made under high pressure, and may be only metastable at normal pressure.", "The gap in r²SCAN is typically 20 to 30% too narrow, by our tests."], "caution": "Some of these results are doubtful; see the notes after them.", "values": {"conductivity_W_per_m_K": null}, "structure": {"cell": {"a": 7.413}, "sites": [["Ca", "8c", 0.25, 0.25, 0.25], ["Ti", "4a", 0, 0, 0], ["Si", "4b", 0.5, 0.5, 0.5], ["O", "24e", 0.2605, 0, 0]], "relaxed_in": "r²SCAN", "starting_structure": "a measured one from the Crystallography Open Database"}, "ground_state": {"method": "r²SCAN", "program": "our DFT code", "energy_above_hull_meV_per_atom": 82, "magnetic_order": "none"}, "notes_on_the_results": {"notes": ["No conductivity was calculated, since the Boltzmann equation needs every phonon to be real.", "There are imaginary modes at 4 of the 8 wavevectors that were calculated. The lowest calculated mode is 154i cm⁻¹ at Γ. It has 100% of its kinetic energy on O. O moves furthest. So the crystal would distort at 0 K, unless zero-point motion prevents it. Heat can make such a structure stable, which harmonic phonons can't show."]}, "run_times": {"this_property": ["Our DFT code, r²SCAN single point, 5 runs (10 atoms, 256 k-points): 6 to 20 s each on 4 vCPUs (AMD EPYC), summing to 86 s.", "Our DFT code, r²SCAN single point, 33 runs: from 11 s (20 atoms, 128 k-points) to 50 s (40 atoms, 64 k-points) on 16 vCPUs (AMD EPYC), summing to 17 min.", "Our DFT code, r²SCAN DFPT permittivity and Born charges with their ground state (10 atoms, 5×5×5 k-mesh, further k-points of its own for the field's response): 10 s on 4 vCPUs (AMD EPYC).", "phonopy, phonon spectrum and thermal properties from given force constants (10 atoms): 3 s on 4 vCPUs (AMD EPYC).", "phonopy, phonon density of states from given force constants (10 atoms): 3 s on 4 vCPUs (AMD EPYC).", "Together these used 4.6 vCPU-hours."]}}